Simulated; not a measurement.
{"film": "amorphous In–Ga oxide (In:Ga = 1:1)", "defect": "one H in an oxygen vacancy", "method": "Plane-wave PAW DFT in VASP 6.6.1, with the potentials In_d, Ga_d_GW, Zn, O and H, at 450 eV, in a periodic amorphous cell of about 72 metal atoms, made self-consistent at the one k-point (¼, ¼, ¼). Each run begins with a rough one in PBEsol, which in a charged cell gives a BRMIX warning, as it starts from neutral atoms. Every run is a single point at a structure that r²SCAN relaxed in our DFT code, in a cell that a learned potential had quenched. A defect's structure is a minimum from a search about one site. It needn't be the lowest there, nor its charge the stable one. The cell has one defect for about 100 O, and a uniform background cancels any charge. Its O are matched to the perfect film's by the least movement, which also names any vacant site, and a distance from the defect is from the nearest of that site and its H. r²SCAN and LAK are meta-GGAs, and HSE06 is a screened hybrid. A shift is a core electron's binding energy, as XPS sees it, less its element's mean in the perfect cell. An initial-state shift has no hole, and is that of the depth of r²SCAN's 1s level, for the metals too. A shift with the hole comes from the cost in total energy of taking an electron from one atom's O 1s, In 3d, Ga 2p or Zn 2p shell and out of the cell, while the valence electrons relax, without spin, and the atoms and the other core electrons are held. That cost less the 1s level's depth is set against its mean over eight O, or two atoms of that metal, drawn at random from the perfect cell, and the difference is added to the initial-state shift. A defect's cell is aligned with the perfect one on the levels of the half of the atoms that lie furthest from the defect. The atoms described are any hydroxyl's O, the nearest metal to any H on metal and, where electrons are trapped, the nearby metal or pair of metals whose spheres gain most s electrons in r²SCAN. Beside an H, those must also match the metals that hold the electrons in our DFT code. If that leaves no O or no metal, the most changed one is added, which is that within 4 Å whose 1s level the defect moves most, up or down. In, Ga and Zn count as bonded to O within 2.65, 2.35 and 2.5 Å, and to H within 2.45, 2.2 and 2.25, and H to O within 1.3.", "film's_making": "The film is modelled by 8 cubic, periodic and stoichiometric cells of 180 atoms, with no surface and no hydrogen of their own. A learned potential cooled each from a melt, at 10 K/ps from 1,900 to 700 K, at no pressure. r²SCAN relaxed the cells to zero pressure, though a cube keeps a shear stress of about 1 GPa, and aged them: it put a vacancy (neutral, and +2) or a proton at each O, or a hydride beside each metal atom, relaxed, undid that and relaxed again, and kept any form that was over 0.04 eV lower with no O–O or metal–metal bond. A wider search can still find lower ones. A sputtered or ALD film isn't made so, and its structure may differ.", "known_errors": "An initial-state shift can have the wrong sign beside a defect: in our first 450 or so defects, r²SCAN's hole added 0.4 to 1.0 eV at a hydroxyl, and took 0.3 to 1.0 eV from a metal with trapped electrons, 0.2 ± 0.1 from a hydride's metal and 0.1 ± 0.2 from an O beside a vacancy. Beside a charged defect that was alone, with no free carriers, the shifts would be roughly 0.2 eV higher for each positive charge and lower for each negative one, which can be 100% of them, and that isn't added. The few drawn atoms leave the zero of the shifts with a hole unsure by about 0.04 eV, or 8% of a shift of 0.5 eV. In five defects' cells, a cutoff of 600 eV or four k-points moved r²SCAN's shifts by at most 0.01 eV, or 2% of their mean size. Between gases, such shifts were within about 5% of those of PySCF with all electrons, though each metal had only two or three gases. No larger cell was tried, and no second code has repeated a film.", "lab_check": "Against hydroxyls' measured O 1s shifts in eight crystalline hydroxides and oxyhydroxides, r²SCAN's were 14% (0.16 eV) off on average, mostly too small, which passes our bar of 25%. LAK's and HSE06's were 12% off. In amorphous InGaZnO₄, ZnGa₂O₄ and ZnAl₂O₄, seven separations of O 1s from a metal's line, less the same in that metal's own oxide, were 92% (0.23 eV) off in r²SCAN, which misses that bar, though the sources themselves scatter by 0.1 to 0.3 eV. The shifts of metal–metal bonds in GaSe and InSe had the right sign and were 33% too small, but are too few for a test. No shift at a vacancy or a hydride was checked.", "series": "XPS shifts: single H atoms in oxygen vacancies in amorphous In–Ga oxide (In:Ga = 1:1)", "cell": {"name": "cell 1, site 140", "atoms_with_no_defect": "In36 Ga36 O108", "side_Å": 13.14, "film's_density_g/cm³": 6.02}, "charge": "−1", "hydrogen_is": "H on metal", "metals_about_the_vacant_site_in_the_perfect_film": "InGa2", "atoms_within_4_Å_of_the_defect_or_described_below,_by_their_numbers_in_this_cell,_xyz_in_Å": "the vacant site: -2.59 -1.69 0.70; H 179: 0.00 0.00 0.00; Ga 47: 1.00 -1.15 -0.22; In 26: -3.33 -3.15 0.27; Ga 54: -2.62 -0.84 -0.82; In 24: 0.09 1.92 -0.62; Ga 44: -0.95 -2.35 2.07; O 113: -1.85 0.95 -0.91; O 111: -2.64 -1.75 3.04; O 125: -0.42 -0.52 2.28; O 86: -1.90 -3.94 1.65; O 158: 2.17 1.14 -0.76; Ga 45: -3.94 -0.51 2.62; O 91: 0.13 -2.67 0.44; O 119: 1.09 -1.48 -2.10; O 133: -0.42 2.45 1.41; Ga 52: -1.26 1.11 2.38; O 150: 2.59 -1.37 0.61; O 168: -3.09 0.99 2.00; O 151: -5.36 -0.72 1.52; O 176: 0.28 1.49 -2.73; O 92: -5.18 -3.49 1.14; O 174: -4.13 0.12 -1.49; O 123: -1.91 -1.32 -2.51; O 97: -4.96 -2.37 -1.62; In 20: 2.14 0.42 -2.85; In 22: -1.57 0.64 -3.22; O 90: -3.38 -4.71 -1.20; In 17: -6.30 -2.02 0.02; O 122: 1.14 1.28 3.46; Ga 71: 0.72 -0.65 3.81; O 118: -1.00 3.73 -1.04", "about_this_form": ["Its H is bonded as at charge +1, and metals nearby trap the two further electrons. Except in Ga-rich films with no In, such forms nearly always lie over their site's form at +1 in HSE06, even with the Fermi level at the conduction edge.", "The film doesn't go back once this defect is undone, so its changes include a lasting rearrangement."], "atoms": [{"line": "O 1s of atom 174", "is": "the most changed O within 4 Å", "neighbours_(and_how_many_O_each_metal_has)": "Ga at 1.88 Å (5 O), Ga at 1.92 Å (3 O), In at 2.08 Å (5 O)", "from_the_defect_Å": 3.23, "in_the_perfect_film": "Ga at 1.82 Å (5 O), Ga at 1.85 Å (4 O), In at 2.27 Å (6 O), In at 2.45 Å (6 O)", "moved_from_there_Å": 1.33, "initial-state_shift_in_r²SCAN_eV": -0.51, "of_which_the_change_from_the_perfect_film_eV": -0.65, "shift_with_the_hole_eV": {"r²SCAN": -0.5, "LAK": -0.52, "HSE06": -0.51}}, {"line": "Ga 2p of atom 47", "is": "the nearest metal to an H on metal", "neighbours": "O at 1.81, 1.86 and 1.91 Å; H at 1.54 Å; nearest metal Ga at 2.95 Å", "from_the_defect_Å": 1.54, "in_the_perfect_film": "O at 1.80, 1.84, 1.85 and 1.92 Å; nearest metal Ga at 2.88 Å", "moved_from_there_Å": 0.05, "initial-state_shift_in_r²SCAN_eV": -0.19, "of_which_the_change_from_the_perfect_film_eV": 0.08, "shift_with_the_hole_eV": {"r²SCAN": -0.4, "LAK": -0.41, "HSE06": -0.44}}, {"line": "Ga 2p of atom 54", "is": "a metal with a share of the trapped electrons", "neighbours": "O at 1.90, 1.92 and 1.94 Å; nearest metal In at 2.65 Å", "from_the_defect_Å": 1.74, "in_the_perfect_film": "O at 1.80, 1.84, 1.85 and 1.86 Å; nearest metal In at 2.94 Å", "moved_from_there_Å": 0.64, "s_electrons_gained_in_r²SCAN": 0.1, "initial-state_shift_in_r²SCAN_eV": 0.01, "of_which_the_change_from_the_perfect_film_eV": 0.19, "shift_with_the_hole_eV": {"r²SCAN": -0.53, "LAK": -0.56, "HSE06": -0.55}}, {"line": "In 3d of atom 26", "is": "a metal with a share of the trapped electrons", "neighbours": "O at 2.07, 2.14, 2.15 and 2.61 Å; nearest metal Ga at 2.65 Å", "from_the_defect_Å": 1.69, "in_the_perfect_film": "O at 2.02, 2.06, 2.07 and 2.09 Å; nearest metal Ga at 3.06 Å", "moved_from_there_Å": 0.51, "s_electrons_gained_in_r²SCAN": 0.08, "initial-state_shift_in_r²SCAN_eV": 0.14, "of_which_the_change_from_the_perfect_film_eV": 0.11, "shift_with_the_hole_eV": {"r²SCAN": -0.31, "LAK": -0.34, "HSE06": -0.35}}], "other_atoms_within_4_Å": {"columns": "the atom (and its neighbours), its distance from the defect in Å, its initial-state shift in r²SCAN, and the change in that from the perfect film, in eV", "rows": ["In 24 (6 O and 1 H, was 6 O) 2.02 -0.02 0.07", "Ga 44 (5 O, was 6 O) 2.24 0.34 0.43", "O 113 (In2Ga2, was InGa2) 2.27 -0.33 -0.25", "O 111 (Ga3) 2.34 0.35 0.34", "O 125 (Ga3) 2.38 0.07 0.32", "O 86 (In2Ga) 2.54 0.03 0.05", "O 158 (In4) 2.56 -0.35 -0.13", "Ga 45 (4 O) 2.63 -0.13 0.05", "O 91 (Ga3) 2.71 0.08 0.24", "O 119 (In2Ga2) 2.79 -0.04 0.12", "O 133 (In3Ga) 2.85 0.42 0.03", "Ga 52 (4 O) 2.92 0.01 0.11", "O 150 (InGa2) 3.00 -0.56 -0.07", "O 168 (InGa2) 3.02 0.10 0.01", "O 151 (In2Ga) 3.06 -0.45 0.10", "O 176 (In4) 3.12 0.23 -0.12", "O 92 (In3) 3.19 -0.61 -0.31", "O 123 (In2Ga) 3.30 -0.40 0.01", "O 97 (In3Ga, was In2Ga) 3.38 -0.61 -0.55", "In 20 (6 O) 3.59 -0.27 -0.04", "In 22 (6 O) 3.64 -0.08 0.00", "O 90 (In3Ga) 3.65 0.24 -0.14", "In 17 (6 O) 3.79 -0.52 0.08", "O 122 (InGa2) 3.86 -0.38 -0.01", "Ga 71 (5 O) 3.94 0.20 0.15", "O 118 (In3Ga, was In2Ga2) 4.00 -0.30 -0.44"]}, "initial-state_shifts_in_r²SCAN_of_the_cell's_107_O": {"mean_change_from_the_perfect_film_of_the_19_within_4_Å_eV": -0.08, "greatest_eV": {"here": 0.86, "at_the_same_sites_in_the_perfect_film": 0.97}, "number_over_+0.8_eV": {"here": 2, "at_the_same_sites_in_the_perfect_film": 2}}, "rough_addition_to_the_shifts_beside_the_defect_if_it_were_alone,_with_no_background_or_free_carriers,_as_a_point_charge_in_the_film's_calculated_static_permittivity_eV": -0.2, "mean_seconds_for_one_hole_on_16_vCPUs,_with_the_last_two_starting_from_r²SCAN's_orbitals": {"the start in PBEsol": 264, "r²SCAN": 458, "LAK": 565, "HSE06": 2736}, "run_times": ["r²SCAN ground state, with core levels and field gradients, in VASP, 2 runs (180 atoms): 704 to 832 s each on 16 vCPUs (AMD EPYC).", "single points with a core hole in r²SCAN, then LAK, then HSE06, in VASP, 4 runs (180 atoms): 2,665 to 4,841 s each on 16 vCPUs (AMD EPYC, Intel Xeon).", "LAK ground state, with core levels and field gradients, in VASP (180 atoms): 802 s on 16 vCPUs (Intel Xeon).", "HSE06 ground state, with core levels and field gradients, in VASP (180 atoms): 3,276 s on 16 vCPUs (AMD EPYC)."]}